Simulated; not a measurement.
{"series": "Core levels of the products of the adsorption of compounds of Al on bare Cu(111)", "what_changes": "the ligands", "about": "These values are gathered from the members' own records, and the series may have further members that aren't given here. A pair of members is compared in the methods that have both. The methods disagree on it if two put it in opposite orders, each by more than any stated margin, and it's otherwise too close to tell if one is within that margin. Signs are counted likewise. A percentage is null where the mean size is within the margin. Agreement between methods doesn't show that they're right.", "quantities": [{"quantity": "Al 2p3/2 binding energy from the Fermi level, in eV", "methods_and_checks": ["Plane-wave PAW DFT in VASP 6.6.1, as the difference of total energies with and without a core hole, corrected on a surface for the hole's periodic images. Each functional takes the same structure, which r²SCAN+rVV10 in our DFT code relaxed, mostly from a learned potential's proposal. Each element's binding energies are tied to one measured line, so the functionals' agreement on their size shows little, and it's their changes between members that test them. The runs have a frozen core, and on our test molecules r²SCAN's 2p shifts of Al, Si, P and S were on average 6 to 7% larger than all-electron PySCF's, by up to 0.6 eV, and some metals' were off by as large a share or more. A small shift whose initial- and final-state parts nearly cancel can be off by a larger one. A member with unlike atoms of an element gives the sort that its note names. Unless the quantity names an element, that atom can be of another element from one member to the next, as the one that binds comes first. Outside metals each face has its own zero, its vacuum level, so a change of binding energy between faces includes that of their potentials, and spectra wouldn't show it as it stands. Members can differ in their site and coverage, and their own records have the known errors."], "members": [{"member": "AlH3(NMe3)", "note": "2p3/2 of Al in C3H11AlN, bonded to 2 H and N, and to 3 Cu of the surface; its sort is unchecked against measurements", "r²SCAN": 72.98, "RPBE": 73.02, "PBEsol": 72.94}, {"member": "AlH3(NEtMe2)", "note": "2p3/2 of Al in C4H13AlN, bonded to 2 H and N, and to 3 Cu of the surface; its sort is unchecked against measurements", "r²SCAN": 73.0, "RPBE": 73.04, "PBEsol": 72.96}], "agreement": {"margin": 0.1, "all methods": {"on_each_member's_sign": {"agree": 2, "disagree": 0}, "on_each_pair's_order": {"agree": 0, "disagree": 0, "too_close_to_tell": 1}}, "RPBE against r²SCAN": {"on_each_member's_sign": {"agree": 2, "disagree": 0}, "on_each_pair's_order": {"agree": 0, "disagree": 0, "too_close_to_tell": 1}, "mean_difference": 0.04, "mean_absolute_difference_as_percent_of_the_mean_size": 0.1, "mean_absolute_difference_in_changes_between_members_as_percent_of_their_mean_size": null}, "PBEsol against r²SCAN": {"on_each_member's_sign": {"agree": 2, "disagree": 0}, "on_each_pair's_order": {"agree": 0, "disagree": 0, "too_close_to_tell": 1}, "mean_difference": -0.04, "mean_absolute_difference_as_percent_of_the_mean_size": 0.1, "mean_absolute_difference_in_changes_between_members_as_percent_of_their_mean_size": null}}}, {"quantity": "shift of the named atom's line from the free molecule's, in eV", "methods_and_checks": ["Plane-wave PAW DFT in VASP 6.6.1, as the difference of total energies with and without a core hole, corrected on a surface for the hole's periodic images. Each functional takes the same structure, which r²SCAN+rVV10 in our DFT code relaxed, mostly from a learned potential's proposal. Each element's binding energies are tied to one measured line, so the functionals' agreement on their size shows little, and it's their changes between members that test them. The runs have a frozen core, and on our test molecules r²SCAN's 2p shifts of Al, Si, P and S were on average 6 to 7% larger than all-electron PySCF's, by up to 0.6 eV, and some metals' were off by as large a share or more. A small shift whose initial- and final-state parts nearly cancel can be off by a larger one. A member with unlike atoms of an element gives the sort that its note names. Unless the quantity names an element, that atom can be of another element from one member to the next, as the one that binds comes first. Outside metals each face has its own zero, its vacuum level, so a change of binding energy between faces includes that of their potentials, and spectra wouldn't show it as it stands. Members can differ in their site and coverage, and their own records have the known errors."], "members": [{"member": "AlH3(NMe3)", "note": "2p3/2 of Al in C3H11AlN, bonded to 2 H and N, and to 3 Cu of the surface; counted from free AlH3(NMe3)'s Al bonded to 3 H and N; its sort is unchecked against measurements", "r²SCAN": -0.65, "RPBE": -0.82, "PBEsol": -0.56}, {"member": "AlH3(NEtMe2)", "note": "2p3/2 of Al in C4H13AlN, bonded to 2 H and N, and to 3 Cu of the surface; counted from free AlH3(NEtMe2)'s Al bonded to 3 H and N; its sort is unchecked against measurements", "r²SCAN": -0.56, "RPBE": -0.73, "PBEsol": -0.47}], "agreement": {"margin": 0.1, "all methods": {"on_each_member's_sign": {"agree": 2, "disagree": 0}, "on_each_pair's_order": {"agree": 0, "disagree": 0, "too_close_to_tell": 1}}, "RPBE against r²SCAN": {"on_each_member's_sign": {"agree": 2, "disagree": 0}, "on_each_pair's_order": {"agree": 0, "disagree": 0, "too_close_to_tell": 1}, "mean_difference": -0.17, "mean_absolute_difference_as_percent_of_the_mean_size": 28.1, "mean_absolute_difference_in_changes_between_members_as_percent_of_their_mean_size": null}, "PBEsol against r²SCAN": {"on_each_member's_sign": {"agree": 2, "disagree": 0}, "on_each_pair's_order": {"agree": 0, "disagree": 0, "too_close_to_tell": 1}, "mean_difference": 0.09, "mean_absolute_difference_as_percent_of_the_mean_size": 14.9, "mean_absolute_difference_in_changes_between_members_as_percent_of_their_mean_size": null}}}, {"quantity": "N 1s binding energy from the Fermi level, in eV", "methods_and_checks": ["Plane-wave PAW DFT in VASP 6.6.1, as the difference of total energies with and without a core hole, corrected on a surface for the hole's periodic images. Each functional takes the same structure, which r²SCAN+rVV10 in our DFT code relaxed, mostly from a learned potential's proposal. Each element's binding energies are tied to one measured line, so the functionals' agreement on their size shows little, and it's their changes between members that test them. The runs have a frozen core, and on our test molecules r²SCAN's 2p shifts of Al, Si, P and S were on average 6 to 7% larger than all-electron PySCF's, by up to 0.6 eV, and some metals' were off by as large a share or more. A small shift whose initial- and final-state parts nearly cancel can be off by a larger one. A member with unlike atoms of an element gives the sort that its note names. Unless the quantity names an element, that atom can be of another element from one member to the next, as the one that binds comes first. Outside metals each face has its own zero, its vacuum level, so a change of binding energy between faces includes that of their potentials, and spectra wouldn't show it as it stands. Members can differ in their site and coverage, and their own records have the known errors."], "members": [{"member": "AlH3(NMe3)", "note": "1s of N in C3H11AlN, bonded to 3 C and Al; its own record has a doubt; its sort is unchecked against measurements. With a hole in every cell the work function is under 2 eV, so the species probably draws too many electrons.", "r²SCAN": 401.4, "RPBE": 401.46, "PBEsol": 401.45}, {"member": "AlH3(NEtMe2)", "note": "1s of N in C4H13AlN, bonded to 3 C and Al; its own record has a doubt; its sort is unchecked against measurements. With a hole in every cell the work function is under 2 eV, so the species probably draws too many electrons.", "r²SCAN": 401.21, "RPBE": 401.25, "PBEsol": 401.24}], "agreement": {"margin": 0.1, "all methods": {"on_each_member's_sign": {"agree": 2, "disagree": 0}, "on_each_pair's_order": {"agree": 1, "disagree": 0}}, "RPBE against r²SCAN": {"on_each_member's_sign": {"agree": 2, "disagree": 0}, "on_each_pair's_order": {"agree": 1, "disagree": 0}, "mean_difference": 0.05, "mean_absolute_difference_as_percent_of_the_mean_size": 0.0, "mean_absolute_difference_in_changes_between_members_as_percent_of_their_mean_size": 10.5}, "PBEsol against r²SCAN": {"on_each_member's_sign": {"agree": 2, "disagree": 0}, "on_each_pair's_order": {"agree": 1, "disagree": 0}, "mean_difference": 0.04, "mean_absolute_difference_as_percent_of_the_mean_size": 0.0, "mean_absolute_difference_in_changes_between_members_as_percent_of_their_mean_size": 10.5}}}, {"quantity": "C 1s binding energy from the Fermi level, in eV", "methods_and_checks": ["Plane-wave PAW DFT in VASP 6.6.1, as the difference of total energies with and without a core hole, corrected on a surface for the hole's periodic images. Each functional takes the same structure, which r²SCAN+rVV10 in our DFT code relaxed, mostly from a learned potential's proposal. Each element's binding energies are tied to one measured line, so the functionals' agreement on their size shows little, and it's their changes between members that test them. The runs have a frozen core, and on our test molecules r²SCAN's 2p shifts of Al, Si, P and S were on average 6 to 7% larger than all-electron PySCF's, by up to 0.6 eV, and some metals' were off by as large a share or more. A small shift whose initial- and final-state parts nearly cancel can be off by a larger one. A member with unlike atoms of an element gives the sort that its note names. Unless the quantity names an element, that atom can be of another element from one member to the next, as the one that binds comes first. Outside metals each face has its own zero, its vacuum level, so a change of binding energy between faces includes that of their potentials, and spectra wouldn't show it as it stands. Members can differ in their site and coverage, and their own records have the known errors."], "members": [{"member": "AlH3(NMe3)", "note": "1s of C in C3H11AlN, bonded to 3 H and N; its own record has a doubt; its sort is unchecked against measurements. With a hole in every cell the work function is under 2 eV, so the species probably draws too many electrons.", "r²SCAN": 286.99, "RPBE": 286.94, "PBEsol": 286.84}, {"member": "AlH3(NEtMe2)", "note": "1s of C in C4H13AlN, bonded to 2 H, N and C; its own record has a doubt; its sort is unchecked against measurements. With a hole in every cell the work function is under 2 eV, so the species probably draws too many electrons.", "r²SCAN": 286.4, "RPBE": 286.39, "PBEsol": 286.3}], "agreement": {"margin": 0.1, "all methods": {"on_each_member's_sign": {"agree": 2, "disagree": 0}, "on_each_pair's_order": {"agree": 1, "disagree": 0}}, "RPBE against r²SCAN": {"on_each_member's_sign": {"agree": 2, "disagree": 0}, "on_each_pair's_order": {"agree": 1, "disagree": 0}, "mean_difference": -0.03, "mean_absolute_difference_as_percent_of_the_mean_size": 0.0, "mean_absolute_difference_in_changes_between_members_as_percent_of_their_mean_size": 6.8}, "PBEsol against r²SCAN": {"on_each_member's_sign": {"agree": 2, "disagree": 0}, "on_each_pair's_order": {"agree": 1, "disagree": 0}, "mean_difference": -0.125, "mean_absolute_difference_as_percent_of_the_mean_size": 0.0, "mean_absolute_difference_in_changes_between_members_as_percent_of_their_mean_size": 8.5}}}, {"quantity": "shift from the substrate's own line, of a surface atom that the species has changed, in eV", "methods_and_checks": ["Plane-wave PAW DFT in VASP 6.6.1, as the difference of total energies with and without a core hole, corrected on a surface for the hole's periodic images. Each functional takes the same structure, which r²SCAN+rVV10 in our DFT code relaxed, mostly from a learned potential's proposal. Each element's binding energies are tied to one measured line, so the functionals' agreement on their size shows little, and it's their changes between members that test them. The runs have a frozen core, and on our test molecules r²SCAN's 2p shifts of Al, Si, P and S were on average 6 to 7% larger than all-electron PySCF's, by up to 0.6 eV, and some metals' were off by as large a share or more. A small shift whose initial- and final-state parts nearly cancel can be off by a larger one. A member with unlike atoms of an element gives the sort that its note names. Unless the quantity names an element, that atom can be of another element from one member to the next, as the one that binds comes first. Outside metals each face has its own zero, its vacuum level, so a change of binding energy between faces includes that of their potentials, and spectra wouldn't show it as it stands. Members can differ in their site and coverage, and their own records have the known errors."], "members": [{"member": "AlH3(NMe3)", "note": "2p3/2 of surface Cu bonded to H and 9 Cu, and to Al of the species; its sort is unchecked against measurements", "r²SCAN": 0.31, "RPBE": 0.31, "PBEsol": 0.33}, {"member": "AlH3(NEtMe2)", "note": "2p3/2 of surface Cu bonded to H and 9 Cu, and to Al of the species; its sort is unchecked against measurements", "r²SCAN": 0.37, "RPBE": 0.36, "PBEsol": 0.37}], "agreement": {"margin": 0.1, "all methods": {"on_each_member's_sign": {"agree": 2, "disagree": 0}, "on_each_pair's_order": {"agree": 0, "disagree": 0, "too_close_to_tell": 1}}, "RPBE against r²SCAN": {"on_each_member's_sign": {"agree": 2, "disagree": 0}, "on_each_pair's_order": {"agree": 0, "disagree": 0, "too_close_to_tell": 1}, "mean_difference": -0.005, "mean_absolute_difference_as_percent_of_the_mean_size": 1.5, "mean_absolute_difference_in_changes_between_members_as_percent_of_their_mean_size": null}, "PBEsol against r²SCAN": {"on_each_member's_sign": {"agree": 2, "disagree": 0}, "on_each_pair's_order": {"agree": 0, "disagree": 0, "too_close_to_tell": 1}, "mean_difference": 0.01, "mean_absolute_difference_as_percent_of_the_mean_size": 2.9, "mean_absolute_difference_in_changes_between_members_as_percent_of_their_mean_size": null}}}]}